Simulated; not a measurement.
{"step": "CH3CH2CH3* → CH3CH2CH2* + H*", "face": "tetragonal MoSi₂(112)", "about": "Part of a network of reactions for the thermal atomic layer deposition of MoSi2 on itself. The slab was cut from the crystal at rev-vdW-DF2's lattice (a = 3.215, c = 7.867 Å), and is 8.3 Å thick, with its lowest 57% of atoms held and Si outermost. In rev-vdW-DF2 it had the lowest surface energy of 19 endings of 9 low-index faces that aren't polar, each in its smallest cell, at chemical potentials midway between those of the film's equilibria with its two neighbouring solids. In rev-vdW-DF2's tests of this slab with Cl, CO and an adatom, a finer k-mesh than the energies' moved an energy of adsorption by up to 0.02 eV (1.8%), a wider cell (where the site was the same) by 0.03 eV (2.3%), and more held layers by 0.09 eV (7.4%), where the percentages are of those energies' mean size. Its outer atoms shift off their symmetric places, in patterns that lie within 0.02 eV a cell of one another. The film is taken to be this form of the crystal, though it may grow in another, or be amorphous.", "method": "Plane-wave PAW DFT in our DFT code. rev-vdW-DF2 made the structures and vibrations, from starts that learned potentials proposed, and r²SCAN+rVV10, optB88-vdW and RPBE are single points on those structures. optB88-vdW is close kin to rev-vdW-DF2, so their agreement shows little, and RPBE has no dispersion, so it binds large fragments too weakly. A star marks what is adsorbed. Each fragment is alone in its cell on a clean face, where a film that grows is crowded and rough. Energies are electronic, with no zero-point energy unless they say so. The slab is Mo24Si60, with its lowest 48 atoms held, in a cell of 1.24 nm² by 25 Å, with a dipole correction. Its k-mesh is 2×2 shifted for structures and 3×3 for energies, which are extrapolated from a Gaussian smearing of 0.2 eV. Each energy had a search for lower electronic states. rev-vdW-DF2's also tested for a magnet, and the other methods have spin only where it found one. Wavenumbers are with the slab held still, so by the reduced mass the stretch of a bond to one of its atoms is too low, by up to about half where that atom is much the lighter. Reactants and products are each at their lowest found, and apart, from runs that aren't among those timed here. Free molecules and solids were relaxed in rev-vdW-DF2 too, in cells and meshes of their own, and each method has one cutoff for them and the slab. Atoms count as bonded within 1.22 times the sum of their covalent radii plus 0.1 Å, and hollows of different stacking aren't told apart.", "search": "The learned potential PET-MAD began 18 scans and 40 guesses with the bonds half made, and refined the lowest, which it also tried at 24 other places. Another learned potential climbed from 32 copies of the lowest tops. DFT tried 4 of the lowest paths, and a lower one may exist. Moves between sites and conformers are taken to be faster than the step. One calculator jumped between all these structures, which is the likely cause of any warning on its trajectory's energy.", "known_errors": ["Against 15 barriers of small molecules on Ru, Rh, Ir and NiAl, derived from measurements (three are those of functionals that match molecular beams, one of them RPBE), the mean absolute error was 0.41 eV (46% of the mean size) in rev-vdW-DF2, 0.50 (55%) in r²SCAN+rVV10, 0.35 (39%) in optB88-vdW and 0.16 (18%) in RPBE. On average rev-vdW-DF2 put the 7 from the gas 0.56 eV (77%) too low, the 5 splittings on the surface 0.29 eV (31%) too low and the 3 recombinations 0.28 eV (22%) too high. In rev-vdW-DF2, 29 differences between them of over 0.2 eV (0.87 on average) were 58% off, and 86% had the right sign. So rev-vdW-DF2 missed our pass mark (0.2 eV and 25%, with differences under 50% off and 85% right in sign). RPBE met it. Trends between faces are barely tested. No measured case had a halogen, a precursor or a large ligand, or was on Mo or a silicide.", "A random 162 steps were searched again on PET-MAD alone, about three times as hard and from another seed. In rev-vdW-DF2 its top was over 0.1 eV lower (about 14% of a typical barrier) in 24, and that much higher in 11. Only 10 of the lower ones were converged saddles that lead to the products, and those were at most 0.5 eV lower.", "As a test of the program alone, VASP made r²SCAN+rVV10 single points on the same structures for 1099 steps of smaller fragments without spin. Its barriers differed from our DFT code's by a mean 0.004 eV (0.6% of their mean size), and by at most 0.03."], "outcome": "The top is a saddle that was converged on DFT's forces, with a negative curvature along its mode. DFT relaxations from its two sides gave the structures before and after it. Those could stop at 0.05 eV/Å, so either may be a shelf and no true minimum.", "top_above_the_reactants_eV": {"rev-vdW-DF2": 1.41, "r²SCAN+rVV10": 1.33, "optB88-vdW": 1.51, "RPBE": 1.62, "range": "0.29 eV, 20% of their mean size (0.18 eV without RPBE)"}, "top_above_the_free_molecule_eV": {"rev-vdW-DF2": 1.09, "r²SCAN+rVV10": 1.01, "optB88-vdW": 1.12, "RPBE": 1.78, "range": "0.77 eV, 62% of their mean size (0.11 eV without RPBE)", "signs": "agree"}, "reaction_energy_eV": {"rev-vdW-DF2": -0.75, "r²SCAN+rVV10": -0.91, "optB88-vdW": -0.75, "RPBE": -0.58, "range": "0.33 eV, 44% of their mean size (0.16 eV without RPBE)", "signs": "agree"}, "rates": {"about": "By transition-state theory, at kT/h over the highest in free energy of the top and the two sides, with no tunnelling, diffusion or count of equivalent paths. Where two fragments meet, a constant is per site, and is to be multiplied by both coverages. The adsorbate's atoms vibrate harmonically on a rigid slab, with imaginary modes and those under 50 cm⁻¹ raised to that, which understates the entropy of what is loosely bound.", "°C": [200, 300, 400], "forward": {"rev-vdW-DF2_zero_point_change_to_the_top_eV": -0.15, "rev-vdW-DF2_prefactor_over_the_top_at_300_°C_per_s": "3.6e+11", "log10_rate_constant_per_s": {"rev-vdW-DF2": [-1.9, 0.5, 2.2], "r²SCAN+rVV10": [-1.1, 1.2, 2.7], "optB88-vdW": [-3.0, -0.4, 1.4], "RPBE": [-4.1, -1.4, 0.6], "range": [3.0, 2.6, 2.1], "range_without_RPBE": [1.9, 1.6, 1.3]}}, "backward": {"rev-vdW-DF2_zero_point_change_to_the_top_eV": -0.06, "rev-vdW-DF2_prefactor_over_the_top_at_300_°C_per_s": "1.8e+13", "log10_rate_constant_per_s": {"rev-vdW-DF2": [-9.1, -5.2, -2.4], "r²SCAN+rVV10": [-10.1, -5.9, -3.0], "optB88-vdW": [-10.2, -6.1, -3.1], "RPBE": [-9.6, -5.5, -2.7], "range": [1.1, 0.9, 0.7], "range_without_RPBE": [1.1, 0.9, 0.7]}}, "from_the_gas": {"about": "Of an ideal gas that is trapped at every collision, and then either leaves or takes this step, on 15 sites a nm².", "collisions_per_site_and_s_at_10_Pa": [12000.0, 11000.0, 10000.0], "log10_chance_per_collision": {"rev-vdW-DF2": [-14.0, -12.0, -10.6], "r²SCAN+rVV10": [-13.1, -11.3, -10.0], "optB88-vdW": [-14.3, -12.3, -10.8], "RPBE": [-21.3, -18.1, -15.8], "range": [8.2, 6.8, 5.8], "range_without_RPBE": [1.2, 1.0, 0.8]}}}, "in_rev-vdW-DF2": {"apart": {"CH3CH2CH3*": "no bond to the slab", "CH3CH2CH2*": "C to 1 Si", "H*": "H to 1 Si"}, "along_the_path": {"before": {"eV_against_the_top_on_the_structures_mesh": -1.42, "parting_C1–H2_Å": 1.1, "bonded": "no bond to the slab"}, "top": {"eV_against_the_top_on_the_structures_mesh": 0.0, "parting_C1–H2_Å": 1.46, "bonded": "C to 1 Si; H to 1 Si"}, "after": {"eV_against_the_top_on_the_structures_mesh": -1.69, "parting_C1–H2_Å": 2.53, "bonded": "C to 1 Si; H to 1 Mo and 1 Si"}}, "at_the_top": {"bonds_to_the_slab_Å": {"C1–Si(s)": [2.24], "H2–Si(s)": [1.61]}, "own_bonds_Å": {"C1–C5": 1.52, "C5–C8": 1.53}, "bader_charge_e": -0.39, "bader_charges_e": {"C1": -0.31, "C5": 0.06, "C8": 0.02}, "work_function_eV": {"clean": 4.58, "with_it": 4.08}, "largest_move_of_a_slab_atom_Å": 0.15, "wavenumbers_cm-1": "1361i 36 66 92 106 191 258 312 376 554 757 806 860 948 1010 1033 1119 1165 1246 1315 1360 1379 1426 1441 1444 1697 2897 2926 2928 2943 2987 3005 3010", "structure_Å": "C1 0.00 0.00 2.13; H2 0.58 0.61 0.94; H3 -0.44 -1.00 2.32; H4 -0.78 0.76 2.26; C5 1.26 0.22 2.97; H6 0.95 0.37 4.02; H7 1.75 1.17 2.66; C8 2.24 -0.94 2.87; H9 2.58 -1.08 1.83; H10 3.14 -0.76 3.48; H11 1.78 -1.88 3.20; Si(s) 0.03 -0.56 -0.03"}}, "notes": ["In RPBE the reactant lies above the free molecule at this structure, so that method's rates here mean little.", "No barrier was sought between the gas and its adsorbed state."], "run_times": ["a search for a fragment's poses with the learned potential PET-MAD (95 atoms): 464 s on 16 vCPUs (AMD EPYC).", "a search for a step's saddles with the learned potential PET-MAD (95 atoms): 1,531 s on 16 vCPUs (AMD EPYC).", "rev-vdW-DF2 search for a saddle and its ends in our DFT code, with the learned potential PET-MAD choosing the steps, 2 runs (95 atoms): 658 to 1,100 s each on 16 vCPUs (AMD EPYC).", "rev-vdW-DF2 relaxation of a slab in our DFT code (84 atoms): 23 s on 16 vCPUs (AMD EPYC).", "rev-vdW-DF2 single point on a slab in our DFT code, with a search for lower electronic states, 3 runs (84 to 95 atoms): 16 to 387 s each on 16 vCPUs (AMD EPYC).", "r²SCAN+rVV10 single point on a slab in our DFT code, with a search for lower electronic states, 2 runs (84 to 95 atoms): 92 to 150 s each on 16 vCPUs (AMD EPYC).", "optB88-vdW single point on a slab in our DFT code, with a search for lower electronic states, 2 runs (84 to 95 atoms): 29 to 51 s each on 16 vCPUs (AMD EPYC).", "RPBE single point on a slab in our DFT code, with a search for lower electronic states, 2 runs (84 to 95 atoms): 41 to 51 s each on 16 vCPUs (AMD EPYC).", "searches for saddles and their ends with a learned potential, and not DFT (95 atoms): 28 s on one shared H100.", "rev-vdW-DF2 force constants of an adsorbate by finite differences in our DFT code, 2 runs (95 atoms): 477 to 664 s each on 16 vCPUs (AMD EPYC)."]}